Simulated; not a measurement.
{"material": "amorphous SiO₂/largely crystalline HfO₂ with an oxide layer of 75% Rb and 25% Ta", "family": "dipole layers between amorphous silica and largely crystalline hafnia", "design": {"dopant": "Ta", "codopant": "Rb", "share": 75}, "added_cations_1e14_per_cm2": {"Rb": 5.44, "Ta": 1.81}, "method": "Learned potentials made this structure. NEP89 quenched the two films, and PET-MAD relaxed them, and then, with every mass set to 25 u, melted the middle of the stack at 5000 K, held it at 3200 K for 4.5 ps, cooled it to 1400 K in 9 ps and then to 100 K, and relaxed it. r²SCAN at 500 eV (PAW, Γ point, dipole correction) then relaxed it for up to 12 steps, towards 0.12 eV/Å. Atoms tagged 0 stayed where the potentials put them, and those tagged 2 moved as one body. The undoped stacks' and crystalline oxides' values were calculated beforehand in the DFT code, with the same PAW files. A threshold shift is the vacuum step of a blank, which is the same stack with a layer of HfO₂, less this stack's.", "check_against_measurements": "This method missed its check: for six elements, differences between mean shifts were 0.32 V off, where 0.25 was allowed and predicting no change gives 0.44. That supports a large change's direction, and not its size. The other quantities are unchecked. No measured shift was compared for Rb.", "limits": "There is no silicon channel, gate metal or fixed charge, and the layer was put at the interface by hand. The potentials have no explicit long-range electrostatics. PET-MAD's energies favour large dipoles more than r²SCAN's do, so it probably exaggerates differences between layers. The slab's free faces can set its gap. The melt's height is fixed by an assumed volume for each oxide, which the added thickness mostly repeats.", "note": "This is one small glass. Its step scatters from glass to glass by 0.6 to 1.2 V, depending on the layer, so only the mean of many is a prediction. A state's shares are as the DFT code divides it among the atoms, and another division would give other shares.", "zero_of_the_shifts": "The blank only adds HfO₂ to HfO₂, which should shift nothing, yet its vacuum step lies 0.26 ± 0.05 V from that of the stack with no layer, for an unknown cause. So the zero of these shifts is unsure by about that much, and those from the blank were mostly more negative than the measured ones.", "threshold_shift_of_all_cells_V": {"mean": -1.514, "standard_error": 0.102, "cells": 122, "mean_from_the_stack_with_no_layer": -1.242}, "r2SCAN": {"vacuum_step_hafnia_less_silica_eV": 0.197, "slab_gap_eV": 3.617, "highest_filled_state_shares": {"O": 0.91, "Si": 0.0, "Hf": 0.07, "Ta": 0.01, "Rb": 0.01}, "lowest_empty_state_shares": {"O": 0.69, "Si": 0.26, "Hf": 0.0, "Ta": 0.0, "Rb": 0.04}, "threshold_shift_V": -1.342, "largest_force_left_eV_per_angstrom": 0.086, "dopants": {"Rb": {"effective_coordination_number": 5.38, "oxygen_bond_angstrom": 2.858, "share_of_its_oxygens_on_Si": 0.55, "share_of_its_oxygens_on_Hf": 0.36}, "Ta": {"effective_coordination_number": 4.15, "oxygen_bond_angstrom": 1.898, "share_of_its_oxygens_on_Si": 0.22, "share_of_its_oxygens_on_Hf": 0.56}}, "Si_O_Si_bridges": 46, "oxygens_on_one_Si": 4, "O_O_bonds": 0}, "structure_from_the_learned_potentials": {"cell_angstrom": [10.5, 10.5, 30.0], "elements": "O O O O O O O O O Si O O Si Si O Si Si Si O O O O O O O Si O O O O O Si O O O O O O O O O O Si Si Si O Si O O O Si O O O Si Si O O Si Si Si O Si O Si Si O O Si O Si Si O Hf O O Hf Hf Hf O O Hf Hf O O O O Hf O O O O Hf Hf Hf Hf Hf O O O O Hf Hf O O O Hf O Hf O O O Hf Hf O O Hf O O Hf O Hf O O O Hf Hf O O O O O O Hf O O O O O O O O O O Ta Rb Rb O O O O O O O Rb Rb Ta O Rb Rb", "tags": "0110111011010100010100100010011100100001110011011111110100010000010011112111221212211112112211111122211222221222112122222212122111112212221211111111111111111111", "positions_angstrom": [[2.528, 2.356, 8.01], [2.532, 8.238, 11.114], [9.831, 0.07, 10.807], [9.384, 2.866, 5.737], [2.619, 2.864, 12.306], [0.224, 4.016, 12.141], [10.316, 9.313, 13.1], [5.701, 1.542, 8.395], [4.633, 2.068, 10.858], [1.553, 7.387, 10.159], [9.777, 0.232, 6.006], [1.374, 5.901, 10.757], [1.121, 2.605, 8.784], [9.959, 0.223, 12.394], [4.651, 5.591, 5.467], [5.046, 5.304, 8.621], [5.757, 1.38, 6.782], [10.499, 9.648, 9.692], [10.267, 6.33, 7.822], [8.571, 0.935, 12.817], [6.161, 8.542, 8.124], [0.676, 4.146, 8.627], [5.532, 8.194, 13.389], [8.3, 8.687, 6.455], [2.06, 7.514, 8.608], [2.782, 2.344, 6.391], [3.016, 0.266, 11.625], [6.246, 7.569, 5.682], [6.214, 5.723, 7.59], [0.082, 8.097, 10.193], [1.582, 10.096, 9.509], [10.435, 5.455, 11.392], [2.756, 3.814, 5.703], [6.211, 10.37, 6.308], [7.163, 1.976, 10.563], [10.495, 1.789, 7.942], [9.468, 9.701, 8.461], [2.093, 6.323, 6.298], [4.251, 1.66, 6.169], [4.227, 9.392, 9.591], [1.082, 2.235, 10.326], [6.322, 8.217, 10.753], [6.706, 8.83, 6.628], [8.045, 3.649, 6.323], [2.887, 9.69, 10.443], [6.594, 2.525, 13.026], [3.29, 5.213, 6.286], [8.042, 8.306, 12.643], [0.518, 1.419, 12.758], [4.768, 6.657, 9.49], [3.717, 1.644, 12.121], [5.607, 4.026, 9.49], [6.38, 10.417, 12.129], [10.007, 6.546, 12.489], [1.117, 7.121, 7.336], [7.139, 1.351, 12.102], [1.428, 1.684, 5.742], [7.371, 4.934, 5.495], [9.78, 4.975, 8.589], [1.094, 2.653, 11.87], [6.162, 5.963, 5.984], [6.855, 2.518, 6.347], [9.676, 9.382, 6.89], [8.59, 4.231, 7.763], [10.389, 1.69, 6.31], [5.357, 8.206, 9.474], [3.717, 4.89, 7.816], [0.492, 8.458, 6.645], [6.476, 8.765, 12.289], [9.372, 5.244, 10.162], [5.786, 2.405, 9.772], [9.458, 7.874, 13.322], [3.443, 9.208, 24.533], [0.014, 4.139, 18.366], [0.011, 0.287, 20.881], [4.949, 4.382, 14.271], [1.694, 2.807, 24.103], [1.694, 8.056, 24.1], [8.835, 1.521, 20.24], [6.946, 6.767, 24.469], [3.04, 7.913, 20.077], [3.443, 5.392, 23.002], [5.194, 8.056, 24.101], [5.129, 5.121, 18.981], [1.716, 0.197, 18.849], [6.846, 0.557, 20.773], [7.225, 3.129, 20.644], [10.447, 0.143, 23.002], [6.959, 5.907, 20.704], [8.52, 2.95, 18.373], [10.442, 3.958, 24.526], [5.193, 9.523, 22.713], [1.841, 1.833, 20.02], [5.55, 2.08, 20.562], [3.745, 3.736, 17.885], [8.998, 6.878, 20.452], [7.097, 1.631, 17.478], [7.17, 5.078, 17.06], [10.445, 6.768, 24.469], [3.445, 1.518, 24.475], [1.694, 4.272, 22.711], [4.997, 6.685, 20.255], [1.704, 6.341, 20.354], [8.696, 9.527, 22.709], [1.696, 1.545, 22.521], [8.697, 6.798, 22.515], [8.694, 2.805, 24.096], [10.445, 9.21, 24.527], [7.179, 9.007, 18.411], [6.941, 3.956, 24.522], [5.191, 1.544, 22.515], [6.945, 1.517, 24.466], [7.13, 4.521, 19.012], [1.712, 9.428, 20.34], [5.194, 6.795, 22.517], [5.563, 8.013, 18.93], [5.192, 2.806, 24.096], [8.693, 4.275, 22.708], [8.7, 1.547, 22.513], [10.443, 5.392, 23.001], [1.696, 6.794, 22.517], [6.944, 0.14, 23.0], [8.381, 0.403, 18.564], [3.444, 3.959, 24.528], [9.551, 7.554, 14.875], [6.943, 5.392, 23.0], [3.444, 0.141, 23.006], [10.485, 2.777, 20.035], [8.938, 5.554, 18.934], [7.868, 7.791, 16.999], [5.81, 2.675, 18.534], [10.475, 5.467, 20.998], [1.697, 9.52, 22.709], [8.695, 8.058, 24.097], [8.138, 8.538, 20.034], [3.444, 6.767, 24.472], [10.444, 1.517, 24.472], [5.192, 4.273, 22.706], [3.441, 5.484, 20.938], [6.944, 9.208, 24.526], [6.135, 10.405, 17.316], [10.011, 4.888, 16.493], [3.655, 2.708, 19.995], [3.174, 0.241, 20.953], [5.352, 2.709, 14.688], [2.028, 5.544, 14.562], [3.425, 10.419, 16.776], [0.326, 7.921, 20.217], [1.777, 2.947, 18.164], [4.354, 2.499, 16.308], [3.336, 5.123, 16.76], [4.288, 1.454, 13.61], [1.324, 5.536, 18.648], [7.882, 5.554, 14.571], [9.306, 3.104, 14.535], [6.435, 5.412, 12.218], [8.524, 6.084, 16.149], [7.036, 2.163, 15.588], [5.197, 6.754, 15.875], [7.494, 9.742, 15.024]]}, "structure_after_r2SCAN": {"cell_angstrom": [10.5, 10.5, 30.0], "elements": "O O O O O O O O O Si O O Si Si O Si Si Si O O O O O O O Si O O O O O Si O O O O O O O O O O Si Si Si O Si O O O Si O O O Si Si O O Si Si Si O Si O Si Si O O Si O Si Si O Hf O O Hf Hf Hf O O Hf Hf O O O O Hf O O O O Hf Hf Hf Hf Hf O O O O Hf Hf O O O Hf O Hf O O O Hf Hf O O Hf O O Hf O Hf O O O Hf Hf O O O O O O Hf O O O O O O O O O O Ta Rb Rb O O O O O O O Rb Rb Ta O Rb Rb", "tags": "0110111011010100010100100010011100100001110011011111110100010000010011112111221212211112112211111122211222221222112122222212122111112212221211111111111111111111", "positions_angstrom": [[2.528, 2.356, 8.01], [2.518, 8.262, 11.104], [9.787, 0.099, 10.813], [9.384, 2.866, 5.737], [2.581, 2.901, 12.264], [0.165, 4.056, 12.123], [10.228, 9.371, 13.109], [5.701, 1.542, 8.395], [4.577, 2.079, 10.83], [1.533, 7.41, 10.162], [9.777, 0.232, 6.006], [1.322, 5.942, 10.784], [1.121, 2.605, 8.784], [9.889, 0.287, 12.404], [4.651, 5.591, 5.467], [5.046, 5.304, 8.621], [5.757, 1.38, 6.782], [10.477, 9.676, 9.713], [10.267, 6.33, 7.822], [8.513, 1.033, 12.811], [6.161, 8.542, 8.124], [0.676, 4.146, 8.627], [5.381, 8.302, 13.3], [8.3, 8.687, 6.455], [2.06, 7.514, 8.608], [2.782, 2.344, 6.391], [2.991, 0.285, 11.618], [6.246, 7.569, 5.682], [6.214, 5.723, 7.59], [0.066, 8.123, 10.193], [1.557, 10.116, 9.507], [10.376, 5.514, 11.41], [2.756, 3.814, 5.703], [6.211, 10.37, 6.308], [7.13, 2.037, 10.577], [10.495, 1.789, 7.942], [9.468, 9.701, 8.461], [2.093, 6.323, 6.298], [4.251, 1.66, 6.169], [4.196, 9.399, 9.565], [1.048, 2.248, 10.324], [6.318, 8.281, 10.732], [6.706, 8.83, 6.628], [8.045, 3.649, 6.323], [2.869, 9.712, 10.44], [6.474, 2.592, 13.042], [3.29, 5.213, 6.286], [7.944, 8.393, 12.682], [0.47, 1.466, 12.754], [4.772, 6.668, 9.479], [3.672, 1.675, 12.116], [5.589, 4.031, 9.481], [6.326, 10.495, 12.103], [9.892, 6.591, 12.51], [1.117, 7.121, 7.336], [7.064, 1.439, 12.126], [1.428, 1.684, 5.742], [7.371, 4.934, 5.495], [9.78, 4.975, 8.589], [1.048, 2.697, 11.868], [6.162, 5.963, 5.984], [6.855, 2.518, 6.347], [9.676, 9.382, 6.89], [8.59, 4.231, 7.763], [10.389, 1.69, 6.31], [5.341, 8.228, 9.471], [3.717, 4.89, 7.816], [0.492, 8.458, 6.645], [6.404, 8.852, 12.268], [9.349, 5.275, 10.146], [5.756, 2.414, 9.778], [9.345, 7.946, 13.365], [3.105, 9.623, 24.585], [-0.319, 4.536, 18.527], [-0.326, 0.687, 20.934], [4.755, 4.475, 14.232], [1.356, 3.222, 24.155], [1.357, 8.472, 24.152], [8.51, 1.882, 20.312], [6.608, 7.182, 24.521], [2.705, 8.325, 20.088], [3.106, 5.808, 23.054], [4.857, 8.471, 24.153], [4.814, 5.456, 19.072], [1.388, 0.605, 18.919], [6.534, 0.949, 20.833], [6.835, 3.542, 20.748], [10.11, 0.558, 23.054], [6.627, 6.314, 20.763], [8.189, 3.301, 18.535], [10.104, 4.373, 24.578], [4.855, 9.938, 22.765], [1.516, 2.229, 20.111], [5.21, 2.451, 20.629], [3.494, 3.985, 17.949], [8.657, 7.282, 20.509], [6.83, 1.985, 17.542], [6.797, 5.318, 17.113], [10.107, 7.184, 24.521], [3.108, 1.933, 24.527], [1.357, 4.687, 22.763], [4.661, 7.064, 20.294], [1.362, 6.755, 20.377], [8.359, 9.942, 22.761], [1.359, 1.96, 22.573], [8.36, 7.213, 22.567], [8.356, 3.22, 24.148], [10.107, 9.625, 24.579], [6.866, 9.33, 18.395], [6.604, 4.371, 24.574], [4.853, 1.959, 22.567], [6.608, 1.932, 24.518], [6.793, 4.886, 19.122], [1.376, 9.827, 20.405], [4.856, 7.21, 22.569], [5.236, 8.37, 18.925], [4.855, 3.221, 24.148], [8.356, 4.69, 22.76], [8.362, 1.962, 22.565], [10.106, 5.807, 23.053], [1.359, 7.209, 22.569], [6.607, 0.555, 23.052], [8.067, 0.749, 18.621], [3.107, 4.374, 24.58], [9.446, 7.657, 14.921], [6.606, 5.807, 23.052], [3.107, 0.556, 23.058], [10.164, 3.163, 20.141], [8.566, 5.975, 18.946], [7.568, 8.078, 16.994], [5.488, 2.988, 18.589], [10.143, 5.841, 21.01], [1.359, 9.936, 22.761], [8.358, 8.474, 24.149], [7.794, 8.915, 20.041], [3.106, 7.182, 24.524], [10.107, 1.932, 24.524], [4.854, 4.688, 22.758], [3.092, 5.905, 20.977], [6.607, 9.623, 24.578], [5.896, 10.747, 17.281], [9.632, 5.076, 16.588], [3.338, 3.107, 20.07], [2.85, 0.651, 21.003], [5.136, 2.831, 14.73], [1.35, 5.93, 15.083], [3.183, 10.487, 16.974], [-0.02, 8.33, 20.298], [1.477, 3.384, 18.293], [4.107, 2.698, 16.326], [3.129, 5.378, 16.827], [4.198, 1.493, 13.619], [0.948, 6.011, 18.639], [7.56, 5.865, 14.644], [8.989, 3.441, 14.403], [6.197, 5.552, 12.25], [8.168, 6.309, 16.264], [6.845, 2.456, 15.632], [4.899, 6.946, 15.71], [7.314, 9.993, 15.019]]}, "run_times": ["melt and quench of 2 cells with the learned potential PET-MAD, 64 runs (160 atoms): 2,483 to 6,581 s each on 4 vCPUs (AMD EPYC, Intel Xeon).", "r²SCAN relaxation, 122 runs (160 atoms): 119 to 1,539 s each on 16 vCPUs (AMD EPYC, Intel Xeon).", "HSE06 single point, 3 runs (160 atoms): 380 to 467 s each on 16 vCPUs (AMD EPYC)."]}